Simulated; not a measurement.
{"formula": "C16H14INO", "space_group": "P2_1", "property": "relaxed structure and formation energy", "method": {"name": "r²SCAN+rVV10", "program": "dft", "known_error": "On molecular and organic crystals with hydrogen in our tests, none with a Hubbard U, it put 14 formation energies 0.1 eV per atom below their measured enthalpies, and made volumes 5% too small, on average. Its competing phases and elements may have used any of our builds. Put on one zero, their energies agreed within 0.13 meV per atom in nine of ten, but about one magnetic run in fifty ended in another state."}, "notes": ["The values with spin–orbit coupling rest on a further run, with no atom moved. All the others leave it out.", "The hull is built from a list of measured and predicted phases of these elements, in the same method. Most of those were relaxed by a learned potential and then loosely by DFT, which in a few left the potential's cell as it was.", "The formation energy leaves out zero-point energy, which matters with so much hydrogen.", "The cohesive energy is relative to free atoms, and not to free molecules.", "An organic compound can lie far above the hull and still keep, since its bonds change only over high barriers.", "The groups are judged by their atoms' distances, and leave out bonds to metals.", "A label such as C1 counts that element's sites, in the structure's order.", "The formation energy is relative to graphite, H₂ molecules, O₂ molecules, N₂ molecules and solid I₂.", "Our list of phases has no other structure of this formula, so none was compared.", "In a crystal of molecules, the gap in r²SCAN+rVV10 was typically 35 to 45% narrower than by G₀W₀ in our tests."], "structure": {"cell": {"a": 7.119, "b": 9.226, "c": 10.822, "beta": 97.34}, "sites": [["C", "2a", 0.0027, 0, 0.3585], ["C", "2a", 0.0065, 0.5136, 0.4204], ["C", "2a", 0.043, 0.6041, 0.7333], ["C", "2a", 0.1184, 0.0366, 0.4842], ["C", "2a", 0.1204, 0.4965, 0.3479], ["C", "2a", 0.1374, 0.5598, 0.8475], ["C", "2a", 0.1398, 0.3198, 0.7669], ["C", "2a", 0.1844, 0.4145, 0.866], ["C", "2a", 0.2602, 0.486, 0.2664], ["C", "2a", 0.2929, 0.9362, 0.5072], ["C", "2a", 0.3151, 0.6113, 0.2068], ["C", "2a", 0.3511, 0.3544, 0.2475], ["C", "2a", 0.4367, 0.9619, 0.4167], ["C", "2a", 0.459, 0.6059, 0.1322], ["C", "2a", 0.4505, 0.9748, 0.8838], ["C", "2a", 0.4955, 0.3487, 0.1727], ["H", "2a", 0.0043, 0.7162, 0.7151], ["H", "2a", 0.1111, 0.243, 0.5359], ["H", "2a", 0.1716, 0.6378, 0.922], ["H", "2a", 0.1771, 0.2057, 0.7746], ["H", "2a", 0.2436, 0.8238, 0.5026], ["H", "2a", 0.2454, 0.7133, 0.2208], ["H", "2a", 0.2538, 0.3758, 0.9547], ["H", "2a", 0.3124, 0.2582, 0.2957], ["H", "2a", 0.3574, 0.9571, 0.6024], ["H", "2a", 0.3738, 0.9484, 0.3197], ["H", "2a", 0.4336, 0.7467, 0.8389], ["H", "2a", 0.4469, 0.3845, 0.5651], ["H", "2a", 0.4957, 0.0711, 0.4275], ["H", "2a", 0.5002, 0.7039, 0.0875], ["O", "2a", 0.1831, 0.1814, 0.4838], ["N", "2a", 0.0489, 0.3613, 0.6573], ["I", "2a", 0.2273, 0.9718, 0.9935]], "relaxed_in": "r²SCAN+rVV10", "before_relaxation": {"source": "a measured one from the Crystallography Open Database", "space_group": "P2_1", "cell": {"a": 7.227, "b": 9.387, "c": 10.973, "beta": 96.48}, "sites": [["C", "2a", 0.0003, 0, 0.3572], ["C", "2a", 0.015, 0.5168, 0.4235], ["C", "2a", 0.0384, 0.6004, 0.7342], ["C", "2a", 0.112, 0.0367, 0.481], ["C", "2a", 0.1233, 0.5027, 0.3504], ["C", "2a", 0.133, 0.5565, 0.8444], ["C", "2a", 0.1449, 0.3254, 0.7629], ["C", "2a", 0.1845, 0.4184, 0.8597], ["C", "2a", 0.263, 0.4923, 0.2671], ["C", "2a", 0.2812, 0.9387, 0.5052], ["C", "2a", 0.3112, 0.6128, 0.2038], ["C", "2a", 0.3549, 0.3642, 0.2519], ["C", "2a", 0.4244, 0.9592, 0.4161], ["C", "2a", 0.4537, 0.606, 0.1292], ["C", "2a", 0.4551, 0.9801, 0.8833], ["C", "2a", 0.496, 0.3582, 0.1764], ["H", "2a", 0.0011, 0.6968, 0.7217], ["H", "2a", 0.1205, 0.2284, 0.5268], ["H", "2a", 0.1617, 0.6229, 0.9091], ["H", "2a", 0.1837, 0.229, 0.7729], ["H", "2a", 0.2382, 0.8385, 0.5007], ["H", "2a", 0.2464, 0.6998, 0.2117], ["H", "2a", 0.2466, 0.3861, 0.9356], ["H", "2a", 0.3208, 0.281, 0.2932], ["H", "2a", 0.3414, 0.9559, 0.5895], ["H", "2a", 0.3656, 0.9443, 0.3321], ["H", "2a", 0.4412, 0.7709, 0.8343], ["H", "2a", 0.4742, 0.3905, 0.5656], ["H", "2a", 0.4745, 0.0562, 0.424], ["H", "2a", 0.4877, 0.6886, 0.0869], ["O", "2a", 0.1752, 0.1788, 0.4782], ["N", "2a", 0.0544, 0.3655, 0.6558], ["I", "2a", 0.2359, 0.975, 0.9929]]}}, "values": {"formation_energy_eV_per_atom": 0.009, "energy_above_hull_meV_per_atom": 274, "cohesive_energy_eV_per_atom": 5.0, "band_gap_eV": 3.4, "gap_is_direct": false, "least_direct_gap_eV": 3.42, "density_g_per_cm3": 1.71, "volume_Å3_per_atom": 10.68, "magnetic_order": "none", "formation_energy_with_spin_orbit_eV_per_atom": 0.009, "band_gap_with_spin_orbit_eV": 3.38, "least_direct_gap_with_spin_orbit_eV": 3.4, "covalent_groups_of_non_metals_per_formula_unit": {"C16H14INO": 1}, "dimensions_of_bonding": 0, "is_polar": true, "nearest_neighbours_Å": {"H–O": 0.99, "C–H": 1.08, "C–C": 1.21, "C–N": 1.33, "C–O": 1.41, "C–I": 2.1}, "neighbours": {"C1": "1 N at 1.34 Å and 2 C at 1.39 and 1.54 Å", "C2 and C5": "2 C (1 at 1.21 and 1 at 1.42 to 1.46 Å) (175 to 176° apart)", "C3, C6, C8, C11, C12, C14 and C16": "1 H at 1.08 Å and 2 C at 1.38 to 1.40 Å (C–C–C 118 to 121°)", "C4": "1 O at 1.41 Å and 3 C (1 at 1.46 and 2 at 1.54 Å)", "C7": "1 H at 1.09 Å, 1 N at 1.33 Å and 1 C at 1.39 Å (N–C–C 123°)", "C9": "3 C (2 at 1.40 and 1 at 1.42 Å)", "C10": "2 H at 1.09 Å (108° apart) and 2 C at 1.52 and 1.54 Å (C–C–C 113°)", "C13": "3 H at 1.09 Å and 1 C at 1.52 Å", "C15": "2 C at 1.39 Å (121° apart) and 1 I at 2.10 Å", "H1, H3, H4, H5, H6, H7, H8, H9, H10, H11, H12, H13 and H14": "1 C at 1.08 to 1.09 Å", "H2": "1 O at 0.99 Å, facing 1 N at 1.81 Å (O–H···N 163°)", "O": "1 H at 0.99 Å and 1 C at 1.41 Å", "N": "2 C at 1.33 and 1.34 Å (119° apart)", "I": "1 C at 2.10 Å"}, "lowest_mixture_of_other_formulas": [{"formula": "C", "share_of_atoms": 0.424}, {"formula": "CH4", "space_group": "I-43m", "share_of_atoms": 0.303, "formation_energy_eV_per_atom": -0.258, "structure_is_from": "the Materials Project"}, {"formula": "NH4I", "space_group": "P4/nmm", "share_of_atoms": 0.182, "formation_energy_eV_per_atom": -0.499, "structure_is_from": "the Materials Project"}, {"formula": "H2O", "space_group": "R-3", "share_of_atoms": 0.091, "formation_energy_eV_per_atom": -1.067, "structure_is_from": "the Materials Project"}], "energy_above_that_mixture_meV_per_atom": 274}, "measured": ["Measured at 193 K: a = 7.227 Å, b = 9.387 Å, c = 10.973 Å and β = 96.48° (Journal of the American Chemical Society, 2008; COD 4108126). The relaxed volume is 4.7% smaller. In the measured cell, the relaxed fractional coordinates put every atom but H within 0.11 Å of its measured place, and every H within 0.23 Å. A measured place of H is often rough, above all where it was found with X-rays, which hardly see H and put it too near the atom that it is bonded to."], "notes_on_the_results": {"notes": ["DFT reaches this structure both by itself and after a learned potential has taken the relaxation's first steps. No distortion of lower symmetry was looked for, except any that an order of spins or orbitals brings, so the crystal may be unstable against one.", "The strongest bonds, judged by their lengths, form separate C₁₆H₁₄ONI groups, and the shortest contact between those is H–N at 1.81 Å. Between atoms other than H it is O–N at 2.77 Å.", "No moments survive from a start with parallel spins.", "The band gap is indirect, from the zone-boundary point k = (0, 0, 0.5) to Γ. At their nearest, the two edges' k-points lie 0.29 Å⁻¹ apart. The least direct gap lies at Γ. Here k is in the reciprocal axes of the conventional cell."]}, "run_times": {"relaxation_and_ground_state": ["The learned potential PET-MAD, first guess at the structure, which DFT may not use (66 atoms): 54 s on 4 vCPUs (AMD EPYC).", "r²SCAN+rVV10 single point, 3 runs (66 atoms): from 20 s (12 k-points, spin-polarised) to 22 s (16 k-points, spin-polarised) on 16 vCPUs, summing to 62 s.", "r²SCAN+rVV10 relaxation, 5 runs (66 atoms): from 13 s (16 k-points, 2 steps) to 41 s (12 k-points, 14 steps) on 16 vCPUs, summing to 2.7 min.", "r²SCAN+rVV10 single point with band energies, 2 runs (66 atoms, 16 k-points): 21 s (bands at 20 k-points) and 53 s (bands at 69 k-points) on 16 vCPUs.", "r²SCAN+rVV10+SOC single point with band energies (66 atoms, 12 k-points, bands at 14 k-points): 43 s on 16 vCPUs (AMD EPYC).", "Together these used 94 vCPU-minutes."]}}